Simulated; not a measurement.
{"formula": "SrS2", "space_group": "I4/mcm", "property": "point defect", "of": {"defect": "O on S's site"}, "method": {"name": "HSE06 supercell at one k-point, with the atoms held where r²SCAN left them after a search in PBEsol, and corrected for its size", "program": "VASP 6.6.1, with our DFT code for the band gap and the permittivities, and pydefect 0.10.1 for the correction"}, "notes": ["Charges from +2 to −4 were calculated, in a supercell of 48 atoms whose images lie 11.6 Å apart. There, at one mean-value k-point, away from Γ, VASP relaxed 24 defect structures with PBEsol, and then, with r²SCAN, the best at each charge that the defect held. A relaxation stops, often at its first step in the second functional, once it is predicted to gain under 4 meV more in the first or 8 meV in the second, and that gain is counted. One that runs out of steps may have up to 50 meV left. The size correction (after Kumagai and Oba) uses a static permittivity of 9.2 to 9.5 by axis.", "An electron that might trap itself beside it wasn't sought. Only the nearest neighbours are listed, so longer bonds may be left out.", "The remaining notes are on the crystal's structure and ground state.", "The measured crystal that matches it was made under high pressure, and may be only metastable at normal pressure.", "The gap in r²SCAN is typically 20 to 30% too narrow, by our tests."], "caution": "Some of these results are doubtful; see the notes after them.", "values": {"host_band_gap_eV": 2.35, "stable_charges": null, "transition_levels": [{"charges": "0/-2", "above_valence_band_eV": null, "below_conduction_band_eV": null}, {"charges": "-2/-4", "above_valence_band_eV": null, "below_conduction_band_eV": null}]}, "structure": {"cell": {"a": 6.128, "c": 7.683}, "sites": [["Sr", "4a", 0, 0, 0.25], ["S", "8h", 0.1218, 0.6218, 0]], "relaxed_in": "r²SCAN", "starting_structure": "a measured one from the Crystallography Open Database"}, "ground_state": {"method": "r²SCAN", "program": "our DFT code", "energy_above_hull_meV_per_atom": 22, "magnetic_order": "none"}, "notes_on_the_results": {"notes": ["VASP then ran HSE06 on five of the defect's structures and on the perfect cell, with the atoms held. Those are the states that were stable in r²SCAN or might become so, and the hybrid hasn't tested any other charge. The valence-band top is the perfect cell's highest level, moved by r²SCAN's step from its k-point to the true top, and the gap of 2.4 eV is HSE06's by our DFT code.", "The study in r²SCAN has these doubts. At a charge of −2, but for the move of the conduction-band bottom to HSE06's, electrons are bound hardly more deeply than in the perfect crystal, if at all, and may lie on the host. So that charge isn't counted. At a charge of −4, but for the move of the conduction-band bottom to HSE06's, electrons are bound hardly more deeply than in the perfect crystal, if at all, and may lie on the host. So that charge isn't counted. Whether a charge more negative than 0 is stable isn't known, since that turns on an energy that this method can't give. The hybrid ran only on its structures, so a level beside a charge of −2 and −4 isn't settled here either.", "As the Fermi level rises through the gap, the defect's charge seems to go from 0 to −2, then −4. (0/−2) isn't settled, and came out 1.47 eV above the valence-band top and 0.88 eV below the conduction-band bottom. It takes more than one electron at once (negative U), and there the charge −1 lies 0.22 eV higher. (−2/−4) isn't settled, and came out 2.17 eV above the valence-band top and 0.18 eV below the conduction-band bottom. It takes more than one electron at once (negative U), and there the charge −3 lies 0.30 eV higher. No positive state was found to be stable in the gap.", "Counting from the valence-band top, the study from r²SCAN's energies, in the same gap, has (0/−2) at 1.38 eV; (−2/−4) at 2.13 eV. Not all of that study's levels are settled.", "At a charge of 0, it has 1 S at 1.71 Å, where S had 1 S at 2.11 Å, and lies 0.3 Å off the site. At a charge of −2, it has 4 Sr at 2.49 Å and 2 S at 2.92 Å, where S had 1 S at 2.11 Å (of which 1 S is now 3.13 Å away), and lies 0.8 Å off the site. At a charge of −4, it has 4 Sr at 2.43 to 2.55 Å and 2 S at 2.89 to 2.95 Å, where S had 1 S at 2.11 Å (of which 1 S is now 3.29 Å away), and lies 0.9 Å off the site.", "That near the conduction-band bottom, and at so high a charge, (−2/−4) may not lie in the gap at all, given the error of the correction for the cell's size.", "The remaining notes are on the crystal's structure and ground state.", "Only estimates put some other structures of this formula higher, so one may still be lower. They rest partly on a stored DFT result in ABINIT's r²SCAN, shifted by a fit to the scale of our DFT code's r²SCAN, and partly on a structure that a learned potential relaxed, and DFT didn't."], "on_the_method": {"known_error": "This sort of defect wasn't checked systematically, but donors' levels deeper than 0.1 eV were 0.3 eV from measured ones on average, and anion vacancies' 0.5 eV."}}, "run_times": {"this_property": ["Our DFT code, r²SCAN single point (6 atoms, 75 k-points): 6 s on 4 vCPUs (Intel Xeon Platinum 8259CL).", "Our DFT code, HSE06 single point with band energies (6 atoms, 75 k-points, bands at 4 k-points): 20 s on 16 vCPUs (Intel Xeon).", "Our DFT code, r²SCAN single point with band energies (6 atoms, 5×5×5 k-mesh, bands at 4 k-points): 7 s on 4 vCPUs (Intel Xeon).", "Our DFT code, r²SCAN DFPT Γ-point phonons, permittivity and Born charges with their ground state (6 atoms, 5×5×5 k-mesh, further k-points of its own for the field's response): 10 s on 16 vCPUs (AMD EPYC).", "pydefect, finite-size charge corrections, 40 runs: 2 to 4 s each on 4 vCPUs, summing to 98 s.", "Its runs, timed or not, include those on the perfect crystal, and the semilocal search for the defect's structures."]}}